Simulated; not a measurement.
{"title": "Selective deposition: Co(iPr-amd)₂ [bis(N,N'-diisopropylacetamidinato)cobalt] on a layer of the inhibitor BuSH [butanethiol] on bare Cu(111)", "layer": {"each_molecule_binds_by": "BuSH → C₄H₉S* + ½ H₂", "molecules_in_the_full_cell": 9, "molecules_per_nm2": 6.1, "note": "The layer is taken as given here, whether or not it would form and last at a process's temperature."}, "notation": "A star marks what is bound to the surface, and an inhibitor's group is written as its formula in square brackets.", "series": [{"series": "Selective deposition: Co(iPr-amd)₂ [bis(N,N'-diisopropylacetamidinato)cobalt] on a layer of BuSH [butanethiol] on each surface", "what_changes": "the surface"}, {"series": "Selective deposition: each precursor on a layer of BuSH [butanethiol] on bare Cu(111)", "what_changes": "the precursor"}, {"series": "Selective deposition: Co(iPr-amd)₂ [bis(N,N'-diisopropylacetamidinato)cobalt] on a layer of each inhibitor on bare Cu(111)", "what_changes": "the inhibitor"}], "method": {"slab": "The slab was cut from the bulk crystal, with 4 atomic layers. The lowest 2 are held at the bulk's places. Its pattern was then repeated in a wider cell. Learned potentials proposed the layer's packing. For this record DFT relaxed all but the 54 held atoms of the slab's 234 (Cu₁₀₈C₃₆H₈₁S₉), in a periodic cell of 13.08 by 13.08 Å at 120° (1.48 nm²) that is 35 Å high. Those atoms and that height are the full layer's.", "dft": "Plane-wave PAW DFT, with a cutoff of 510 eV (around which the plane waves fade out), a 2×2 mesh of k-points shifted from Γ by 0.5 and 0.5 of a step, Gaussian smearing of 0.2 eV and a dipole correction. Each gas is one molecule in a box, at the same cutoff. Structures were converged on r²SCAN+rVV10's own forces, to 0.05 eV/Å, or at worst 0.1, unless a doubt says otherwise, by our optimiser, in which a learned potential only chooses the next point. Each energy is then a single point with a search for lower electronic states, magnetic ones included. The values in optB88-vdW and rev-vdW-DF2 are such single points on r²SCAN+rVV10's structures, and not those methods' own minima or saddles.", "search": "The structures were proposed by the potential PET-MAD (PET-MAD-S 1.6, learned from r²SCAN without spin), with D3(BJ) added. For binding, the whole precursor was dropped on the layer from up to 40 starts, and the lowest were briefly annealed with the layer. A reaction's own start counts as bound too, unless the potential's way in to it has a hump that would hinder it. A lower start behind such a hump is noted, or listed as a reaction if it binds by over 1.8 eV. Each search's energies count from the lowest, in DFT, of a few forms of the layer alone, among them any lower one that it had itself made. These reactions were searched, unless a note says otherwise: the sort that is fastest on the clean face and up to two others, at the roomiest places that the layer leaves, and the likeliest of a few sorts of attack on the inhibitor. For each, the precursor was lowered into the layer from up to 40 starts, held with its bonds half made, and annealed. The lowest structures were climbed to saddles, or scanned along those bonds. Where the top was low, the precursor was also drawn back out by stages, to look for a higher point on its way in. DFT then converged the best path's top and its products, but didn't follow the path between them. A saddle has a negative curvature in DFT along the reacting bonds, and may have soft unstable motions besides. Where none was reached, the top is a structure that springs held, without the springs' energy, which can lie above or below the true saddle. Where the way in has a top too, the values are for the one whose free energy at 500 K is estimated to be higher, and each rate takes whichever is higher by its own method and temperature. A second learned potential also annealed some of the best structures, and its structure is used where DFT found that clearly lower. A lower pose or path, or another reaction altogether, may exist.", "states": "All of these are r²SCAN+rVV10's, unless a key names another method. An atom's number is its place in the cell, and a bonded neighbour is any atom within about 1.3 times the sum of the covalent radii, which at a saddle can be a mere contact. Energies count from the surface before the step, with any arriving gas far away. Atoms' moments are Hirshfeld's. The dipole is the whole cell's, and is positive where its positive end is on top. The room above a site is the mean distance to the inhibitors' nearest heavy atom from points 1.5, 3 and 4.5 Å above it, each counted up to 6 Å. Positions are those of the precursor and the atoms that hold it, with the vacuum along +z.", "rates": "Rates are by transition-state theory, from each named method's energies on r²SCAN+rVV10's structures, with a value for each temperature. The spread is the range of the methods' logarithms. rev-vdW-DF2 and optB88-vdW are close kin, so their agreement shows little. Gases are ideal, with their translation, rigid rotation, symmetry number and spin. Estimated vibrations come from a rule of ours, which turns a gas's rigid motions into soft vibrations and is fitted to calculated ones, so their prefactors are only typical ones. On 919 calculated states, most of them outside that fit, it misses the free energy's thermal part by 12% on average (about 13-fold in a rate at 280 °C), and by far more with bulky ligands, so it's shifted to match a like calculated state where there is one. For a bulky precursor that is bonded or reacting on an insulator's layer, that shift instead comes from fits of ours to how tightly its structure is held, made on about 4,000 calculated states. With each face left out in turn, they miss those states' thermal part by 5% on average (about threefold in a rate at 250 °C). They're less sure in the most crowded states, and at a top that is no saddle. On a conductor's layer the same fits are used, and are less sure, since they were made on insulators. They're corrected there by half of their mean miss on the clean face, for that precursor or else for others. Every site is taken to cover 0.2 nm², to match the calculated one, to ignore its neighbours and to trap each molecule that strikes it while it's empty. Desorption follows from that by detailed balance. “At once” marks a constant over kT/h, about 10¹³ s⁻¹, where this theory fails and no spread is given. A reaction's rate is how fast an unreacted site is converted for good, if that were its only reaction. A product can fall back until its by-product leaves, or until a further step uses it up, which is assumed to take a second. Only the time that a site spends unreacted is counted, so a rate can exceed that step's. An H atom that splits off an arriving molecule on a metal is assumed not to return. The rate includes the wait for a molecule, so it can't exceed the collisions, and methods that all reach that limit may still differ on the barrier. Tunnelling, other conformers and a weakly bound molecule's free gliding are left out, so the spread isn't the whole error. These are single steps on an ideal face, and not rates of growth."}, "known_errors": ["This method's transition states missed our check against measurements: r²SCAN+rVV10 put 18 of 19, mostly of small molecules on silicon and metals, lower against the gas than experiments do, and was off by 0.38 eV on average (76% of their mean size, or 3.7 decades in a rate at 250 °C), and rev-vdW-DF2 by 0.30 eV (59%). A second check judged r²SCAN+rVV10's mean errors by pass marks that we fixed beforehand. Its measurements are mostly of small molecules, and its desorptions mostly of weakly bound ones, near 200 K. The 55 free-energy barriers to desorption from metals were 22% off, mostly too high, which passes, but is no better than guessing one value for all (rev-vdW-DF2 was 30% off, mostly too low, and misses). Without Au and Ag r²SCAN+rVV10's error is 32%, which would miss. The 31 on bare oxides and graphite were 18% off, which passes (rev-vdW-DF2 was 29% off, and misses). The 20 prefactors of desorption were 1.5 decades off, mostly too high, which only just passes, but is no better than guessing one value for all. The 16 free-energy barriers to a first reaction on metals were 26% off, mostly too low, which misses (rev-vdW-DF2 was 26% off, mostly too low, and misses). The 14 free-energy barriers to a layer's decomposition on metals were 51% off, mostly too high, which misses, and is no better than guessing one value for all (rev-vdW-DF2 was 50% off, and misses). The worst was four times too high, in a perfect layer that left its fragments no free site, and 3 more layers gave no value. The 10 chances that a precursor reacts at a collision were 4.2 decades off, too high in 8, which misses, and is no better than guessing one value for all (rev-vdW-DF2 was 4.0 decades off, too high in 8, and misses). About half of those references are our estimates from the dose that saturates a face, whereas the calculation is for its best site. The 12 chances that H₂ or CH₄ reacts at a collision with a metal were 1.6 decades off, too high in 12, which passes (rev-vdW-DF2 was 1.0 decades off, too high in 10, and passes). The 43 full layers' densities were 27% off, which misses. On metals the outcome was right for 42 of 43 molecules that react on heating, and 18 of 27 that leave whole, which misses. Another 5 of its slowest cases hadn't ended. No rate was checked for a precursor of Mo, Ru or Hf, on a native oxide, or for any precursor on a layer.", "The layer is one packing in a small periodic cell, on an ideal slab, and a missing molecule repeats in every cell. A real layer has a range of gaps, and boundaries and dirt, and can spread aside to make room. A co-reactant can also change it, as by hydrolysing a silane's remaining ligands. So these numbers don't say whether a real film grows. No barrier in a layer has been checked against a measurement.", "Forty cases on layers were searched again, from another seed and with twice the effort. In r²SCAN+rVV10, 76 bound states moved by 0.06 eV on average (5% of the binding), and three were lower by 0.2 to 0.9 eV. 126 reactions' tops moved by 0.15 eV (13% of their mean distance from the gas's level): 12 were lower by 0.2 to 1.3 eV, and 14 higher by 0.2 to 1.0. So the fastest rate at 250 °C moved over a hundredfold on 17 of 75 faces. Both searches share their potentials and their rules for sites, and can miss the same path.", "Outside the rates, energies are electronic ones, extrapolated to no smearing, with no zero-point, thermal or entropy terms and no spin–orbit coupling. They hold for this slab and coverage, and the slab's size wasn't varied for this case.", "These are calculated steps on ideal slabs, and no forecast of whether or where a film grows, even where the methods agree. A rule that we built on such steps called 22 of 50 published cases of selective deposition rightly (44%), where always saying “no selectivity” gets 25."], "on_the_full_layer": {"the_layer_alone": {"room_above_the_roomiest_site_Å": 1.7, "work_function_eV": 2.96, "dipole_e_Å": 1.62}, "binding": {"doubts": ["Some of these results are doubtful; see the notes after them."], "value": {"quantity": "adsorption energy of the whole precursor, which is negative where it binds", "eV": {"r²SCAN+rVV10": -0.56, "optB88-vdW": -0.85, "rev-vdW-DF2": -0.54}, "agreement": "The slab's 3 methods with dispersion agree on the sign, and span 0.31 eV, or 55% of r²SCAN+rVV10's value."}, "held_by": "no bond or hydrogen bond, going by distances", "shortest_distances_Å": {"its H to an inhibitor's H": 2.23}, "height_of_its_Co_above_the_undisturbed_layer's_highest_heavy_atom_Å": 5.1, "bader_charge_of_the_bound_molecule_e": 0.01, "notes_on_the_results": {"doubts": ["The bound precursor was started unbent, where a simple model of dispersion holds it well, so it may bind more strongly elsewhere."]}}, "reactions": [{"sort": "scission of one of its C–H bonds", "equation": "Co(iPr-amd)₂ → C₁₆H₃₃CoN₄* + H*, by C–H scission"}, {"sort": "an attack at the S that anchors the inhibitor, with a ligand going to the face's Cu", "equation": "[C₄H₉S]* + Co(iPr-amd)₂ → iPr-amd* + [C₄H₉S]Co(iPr-amd)*"}], "not_searched": ["The clean face's reaction Co(iPr-amd)₂ → Co(iPr-amd)* + iPr-amd* wasn't searched here."], "rates": {"celsius": [150, 250, 350], "gas_pressure_Pa": 10, "log10_collisions_with_a_site_per_second": [4.1, 4.1, 4.1], "the_whole_molecule": {"vibrations": "estimated", "entropy_of_adsorption_J_per_mol_K_at_250_C_and_1_bar": -242, "desorption": {"log10_rate_constant_per_second": {"r²SCAN+rVV10": ["at once", "at once", "at once"], "rev-vdW-DF2": ["at once", "at once", "at once"], "optB88-vdW": [11.7, "at once", "at once"]}}, "log10_share_of_sites_taken_if_it_did_not_react": {"r²SCAN+rVV10": [-11.0, -12.1, -12.8], "rev-vdW-DF2": [-11.3, -12.4, -13.0], "optB88-vdW": [-7.5, -9.3, -10.5], "spread": [3.8, 3.1, 2.5]}}, "reactions": [{"equation": "Co(iPr-amd)₂ → C₁₆H₃₃CoN₄* + H*, by C–H scission"}, {"equation": "[C₄H₉S]* + Co(iPr-amd)₂ → iPr-amd* + [C₄H₉S]Co(iPr-amd)*, where the inhibitor's group is in square brackets", "note": "Its energy rises all the way to its products, with no transition state. By r²SCAN+rVV10 at 150 °C its product mostly falls back, so its rate rests on the assumed further step, and would be higher if that is quicker.", "vibrations": "estimated", "log10_rate_of_first_reaching_its_product_per_site_per_second": {"r²SCAN+rVV10": [-25.7, -21.4, -18.5], "rev-vdW-DF2": [-19.0, -16.0, -13.9], "optB88-vdW": [-11.1, -9.6, -8.5], "spread": [14.6, 11.8, 10.0]}, "log10_rate_per_site_per_second_if_it_were_the_only_reaction": {"r²SCAN+rVV10": [-38.7, -34.5, -31.6], "rev-vdW-DF2": [-32.0, -29.1, -27.1], "optB88-vdW": [-24.0, -22.6, -21.6], "spread": [14.7, 11.9, 10.0]}}]}}, "on_the_layer_with_one_molecule_missing": {"the_layer_alone": {"room_above_the_roomiest_site_Å": 2.6, "work_function_eV": 3.12, "dipole_e_Å": 1.5}, "binding": {"value": {"quantity": "adsorption energy of the whole precursor, which is negative where it binds", "eV": {"r²SCAN+rVV10": -0.68, "optB88-vdW": -1.14, "rev-vdW-DF2": -0.6}, "agreement": "The slab's 3 methods with dispersion agree on the sign, and span 0.54 eV, or 79% of r²SCAN+rVV10's value."}, "held_by": "no bond or hydrogen bond, going by distances", "shortest_distances_Å": {"its H to an inhibitor's H": 2.26}, "height_of_its_Co_above_the_undisturbed_layer's_highest_heavy_atom_Å": 2.7, "bader_charge_of_the_bound_molecule_e": 0.01}, "reactions": [{"sort": "scission of one of its C–H bonds", "equation": "Co(iPr-amd)₂ → C₁₆H₃₃CoN₄* + H*, by C–H scission"}, {"sort": "an attack at the S that anchors the inhibitor, with a ligand going to the face's Cu", "equation": "[C₄H₉S]* + Co(iPr-amd)₂ → iPr-amd* + [C₄H₉S]Co(iPr-amd)"}], "not_searched": ["The clean face's reaction Co(iPr-amd)₂ → Co(iPr-amd)* + iPr-amd* wasn't searched here."], "rates": {"celsius": [150, 250, 350], "gas_pressure_Pa": 10, "log10_collisions_with_a_site_per_second": [4.1, 4.1, 4.1], "the_whole_molecule": {"vibrations": "estimated", "entropy_of_adsorption_J_per_mol_K_at_250_C_and_1_bar": -242, "desorption": {"log10_rate_constant_per_second": {"r²SCAN+rVV10": ["at once", "at once", "at once"], "rev-vdW-DF2": ["at once", "at once", "at once"], "optB88-vdW": [8.3, 10.7, 12.3]}}, "log10_share_of_sites_taken_if_it_did_not_react": {"r²SCAN+rVV10": [-9.6, -11.0, -11.9], "rev-vdW-DF2": [-10.5, -11.7, -12.5], "optB88-vdW": [-4.2, -6.6, -8.2], "spread": [6.3, 5.1, 4.3]}}, "reactions": [{"equation": "Co(iPr-amd)₂ → C₁₆H₃₃CoN₄* + H*, by C–H scission"}, {"equation": "[C₄H₉S]* + Co(iPr-amd)₂ → iPr-amd* + [C₄H₉S]Co(iPr-amd), where the inhibitor's group is in square brackets", "note": "Its energy rises all the way to its products, with no transition state.", "vibrations": "estimated", "log10_rate_per_site_per_second_if_it_were_the_only_reaction": {"r²SCAN+rVV10": [-47.2, -37.9, -31.6], "rev-vdW-DF2": [-40.1, -32.2, -26.8], "optB88-vdW": [-36.3, -29.1, -24.2], "spread": [10.9, 8.8, 7.4]}}]}}, "run_times": ["annealing of the layer with the learned potential PET-MAD and D3(BJ), 2 runs (220 to 234 atoms): 488 to 779 s each on 16 vCPUs (AMD EPYC, Intel Xeon).", "search for the precursor's poses on the layer with the learned potential PET-MAD and D3(BJ) (289 atoms): 1,110 s on 32 vCPUs (AMD EPYC).", "search for the precursor's reaction in the layer with the learned potential PET-MAD and D3(BJ), 2 runs (289 atoms): 2,291 to 4,972 s each on 32 vCPUs (AMD EPYC).", "r²SCAN+rVV10 relaxation of a molecule in the DFT code, with the learned potential PET-MAD choosing the steps, 5 runs (42 to 55 atoms): 245 to 946 s each on 16 vCPUs (AMD EPYC, Intel Xeon).", "r²SCAN+rVV10 single point of a molecule in the DFT code, with a search for lower electronic states, 4 runs (42 to 55 atoms): 75 to 160 s each on 16 vCPUs (AMD EPYC, Intel Xeon).", "r²SCAN+rVV10 relaxation, with the learned potential PET-MAD choosing the steps, 9 runs (247 to 289 atoms): 516 to 3,631 s each on 32 vCPUs (AMD EPYC, Intel Xeon).", "anneals by molecular dynamics, and relaxations with a learned potential, and not DFT, 6 runs (275 to 289 atoms): 171 to 205 s each on one shared H100.", "r²SCAN+rVV10 single point, with a search for lower electronic states, 10 runs (247 to 289 atoms): 638 to 2,528 s each on 32 vCPUs (AMD EPYC, Intel Xeon).", "r²SCAN+rVV10 relaxation, with the learned potential PET-MAD choosing the steps, 9 runs (220 to 234 atoms): 79 to 1,714 s each on 16 vCPUs (AMD EPYC, Intel Xeon).", "r²SCAN+rVV10 single point, with a search for lower electronic states, 3 runs (220 to 234 atoms): 1,208 to 1,813 s each on 16 vCPUs (AMD EPYC).", "r²SCAN+rVV10 held relaxation, with the learned potential PET-MAD choosing the steps, 3 runs (275 to 289 atoms): 1,611 to 5,784 s each on 32 vCPUs (AMD EPYC, Intel Xeon).", "r²SCAN+rVV10 search for a saddle in the DFT code, with the learned potential PET-MAD choosing the steps, 4 runs (275 to 289 atoms): 3,593 to 7,840 s each on 32 vCPUs (Intel Xeon).", "rev-vdW-DF2 single point, with a search for lower electronic states, 3 runs (220 to 234 atoms): 1,119 to 1,871 s each on 16 vCPUs (AMD EPYC, Intel Xeon).", "optB88-vdW single point, with a search for lower electronic states, 3 runs (220 to 234 atoms): 893 to 1,274 s each on 16 vCPUs (AMD EPYC, Intel Xeon).", "rev-vdW-DF2 single point of a molecule in the DFT code, with a search for lower electronic states, 2 runs (42 to 55 atoms): 55 to 126 s each on 16 vCPUs (AMD EPYC, Intel Xeon).", "optB88-vdW single point of a molecule in the DFT code, with a search for lower electronic states, 2 runs (42 to 55 atoms): 49 to 94 s each on 16 vCPUs (AMD EPYC, Intel Xeon).", "rev-vdW-DF2 single point, with a search for lower electronic states, 10 runs (247 to 289 atoms): 457 to 995 s each on 32 vCPUs (AMD EPYC, Intel Xeon).", "optB88-vdW single point, with a search for lower electronic states, 10 runs (247 to 289 atoms): 513 to 1,453 s each on 32 vCPUs (AMD EPYC, Intel Xeon).", "search for the precursor's poses on the layer with the learned potential PET-MAD and D3(BJ) (275 atoms): 3,525 s on 16 vCPUs (AMD EPYC).", "search for the precursor's reaction in the layer with the learned potential PET-MAD and D3(BJ), 2 runs (275 atoms): 8,803 to 10,257 s each on 16 vCPUs (Intel Xeon)."]}